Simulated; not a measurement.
{"formula": "Pd4Cu3Ga", "space_group": "I4/mmm", "property": "relaxed structure and formation energy", "method": {"name": "r²SCAN", "program": "dft", "known_error": "On alloys and other crystals with few anions or none in our tests, it missed measured formation enthalpies by 0.05 eV per atom and volumes by 1.5% on average. Its competing phases and elements may have used any of our builds. Put on one zero, their energies agreed within 0.13 meV per atom in nine of ten, but about one magnetic run in fifty ended in another state."}, "notes": ["A learned potential took the relaxation's first steps, and DFT finished it. No distortion of lower symmetry was looked for, except any that an order of spins or orbitals brings, so the crystal may be unstable against one.", "The hull is built from a list of measured and predicted phases of these elements, in the same method. Most of those were relaxed by a learned potential and then loosely by DFT, which in a few left the potential's cell as it was.", "In our tests the cohesive energies of 22 transition metals missed by 0.4 eV per atom on average, and a compound carries its elements' errors in proportion.", "The states at the Fermi level are averaged over about 0.1 eV.", "A label such as Cu1 counts that element's sites, in the structure's order.", "The formation energy is relative to fcc Pd (ferromagnetic in r²SCAN, unlike the real metal; the moments lower that metal by about 10 meV per Pd atom), fcc Cu and α-Ga.", "Our list of phases has no other structure of this formula, so none was compared."], "structure": {"cell": {"a": 4.244, "c": 11.902}, "sites": [["Pd", "8g", 0, 0.5, 0.1242], ["Cu", "2a", 0, 0, 0], ["Cu", "4e", 0, 0, 0.2481], ["Ga", "2b", 0, 0, 0.5]], "relaxed_in": "r²SCAN", "before_relaxation": {"source": "a calculated one from the Alexandria database", "space_group": "I4/mmm", "cell": {"a": 4.296, "c": 12.07}, "sites": [["Pd", "8g", 0, 0.5, 0.124], ["Cu", "2a", 0, 0, 0], ["Cu", "4e", 0, 0, 0.248], ["Ga", "2b", 0, 0, 0.5]]}}, "values": {"formation_energy_eV_per_atom": -0.349, "energy_above_hull_meV_per_atom": 0, "cohesive_energy_eV_per_atom": 4.21, "band_gap_eV": 0.0, "states_at_fermi_level_per_eV_per_atom": 0.24, "unenhanced_sommerfeld_coefficient_mJ_per_K2_per_mol_of_atoms": 0.58, "density_g_per_cm3": 10.63, "volume_Å3_per_atom": 13.4, "magnetic_order": "none", "dimensions_of_bonding": 3, "is_polar": false, "nearest_neighbours_Å": {"Pd–Cu": 2.58, "Pd–Ga": 2.59}, "neighbours": {"Pd": "6 Cu (2 at 2.58, 2 at 2.59 and 2 at 2.61 Å), 2 Ga at 2.59 Å and 6 Pd (1 at 2.96, 1 at 2.99 and 4 at 3.00 Å)", "Cu1": "8 Pd at 2.59 Å, 2 Cu at 2.95 Å and 4 Ga at 3.00 Å", "Cu2": "8 Pd (4 at 2.58 and 4 at 2.61 Å), 5 Cu (1 at 2.95 and 4 at 3.00 Å) and 1 Ga at 3.00 Å", "Ga": "8 Pd at 2.59 Å and 6 Cu at 3.00 Å"}, "lowest_mixture_of_other_formulas": [{"formula": "Pd6Cu5Ga", "space_group": "Cmmm", "share_of_atoms": 0.75, "formation_energy_eV_per_atom": -0.286, "structure_is_from": "OQMD"}, {"formula": "Pd2CuGa", "space_group": "I4/mmm", "share_of_atoms": 0.25, "formation_energy_eV_per_atom": -0.495, "structure_is_from": "OQMD"}], "energy_above_that_mixture_meV_per_atom": -11}, "notes_on_the_results": {"notes": ["The relaxed crystal is itself among the listed phases, one from Alexandria.", "No lower state came from starting with parallel spins.", "Its electrons could fill whole bands, but these overlap the next by at least 1.36 eV."]}, "run_times": {"relaxation_and_ground_state": ["The learned potential PET-MAD, first guess at the structure, which DFT may not use (8 atoms): 12 s on 4 vCPUs (AMD EPYC).", "r²SCAN single point, 5 runs (8 atoms): from 7 s (288 k-points, light settings) to 15 s (864 k-points) on 4 vCPUs (AMD EPYC), summing to 51 s.", "r²SCAN relaxation (8 atoms, 400 k-points, 6 steps): 14 s on 4 vCPUs (AMD EPYC).", "r²SCAN single point with band energies (8 atoms, 400 k-points, bands at 184 k-points): 21 s on 4 vCPUs (AMD EPYC).", "Together these used 6.5 vCPU-minutes."]}}